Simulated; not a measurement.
{"formula": "Na2In2GeS6", "space_group": "Cc", "property": "relaxed structure and ground state", "method": {"name": "B3LYP", "program": "dft", "in_general": "The crystal is relaxed with density functional theory in a plane-wave PAW code, using B3LYP, a hybrid functional that was fitted to molecules, with a fifth of exact exchange, with spin. DFT starts from a learned potential's guess (PET-MAD or PET-OMat) where that lies near the starting structure, and from the starting structure too where the guess goes far. A few collinear magnetic orders are tried wherever a moment survives, and the relaxation keeps the starting symmetry unless such an order lowers it. All this is at 0 K, for perfectly ordered crystals, without zero-point energy, spin–orbit coupling, a Hubbard U or long-range dispersion forces. Here r²SCAN relaxes each crystal first and searches its magnetic orders. B3LYP then relaxes it again on a coarser k-mesh, and its energy is corrected to the usual mesh by the change that r²SCAN shows between the two. In HSE06, where we tested it, that leaves an error of about 2 meV per atom in an insulator, and up to 20 in a metal. Where both functionals give a crystal no moments and a gap of over 0.15 eV, and r²SCAN shows that the coarser mesh displaces its structure, that is corrected in the same way."}, "values": {"volume_Å3_per_atom": 27.31, "density_g_per_cm3": 2.99, "formation_energy_eV_per_atom": -0.913, "band_gap_eV": 3.48, "least_direct_gap_eV": 3.48, "magnetic_order": "none"}, "structure": {"cell": {"a": 12.431, "b": 8.055, "c": 12.664, "beta": 108.59}, "sites": [["Na", "4a", 0, 0.0746, 0], ["Na", "4a", 0.2221, 0.2897, 0.6745], ["In", "4a", 0.0418, 0.4164, 0.3161], ["In", "4a", 0.3631, 0.0563, 0.0127], ["Ge", "4a", 0.2959, 0.2164, 0.2573], ["S", "4a", 0.0228, 0.2799, 0.4853], ["S", "4a", 0.2244, 0.0012, 0.8205], ["S", "4a", 0.2246, 0.2285, 0.0727], ["S", "4a", 0.2487, 0.4496, 0.3308], ["S", "4a", 0.4219, 0.1962, 0.6322], ["S", "4a", 0.4853, 0.2199, 0.311]], "relaxed_in": "B3LYP", "starting_structure": "a measured one from the Crystallography Open Database", "before_relaxation": {"space_group": "Cc", "cell": {"a": 12.165, "b": 7.821, "c": 12.236, "beta": 108.66}, "sites": [["Na", "4a", 0, 0.0716, 0], ["Na", "4a", 0.2191, 0.316, 0.6571], ["In", "4a", 0.0347, 0.4207, 0.3075], ["In", "4a", 0.3517, 0.0651, 0.0025], ["Ge", "4a", 0.2895, 0.2224, 0.2519], ["S", "4a", 0.0154, 0.2778, 0.4767], ["S", "4a", 0.2127, 0.0024, 0.807], ["S", "4a", 0.2176, 0.2513, 0.0634], ["S", "4a", 0.2451, 0.4546, 0.3344], ["S", "4a", 0.4148, 0.1922, 0.6213], ["S", "4a", 0.4804, 0.2276, 0.3013]]}}, "measured": ["Measured at an unlisted temperature: a = 12.165 Å, b = 7.821 Å, c = 12.236 Å and β = 108.66° (Yohannan and Vidyasagar, Journal of Solid State Chemistry, 2016; COD 1561503). The relaxed volume is 9.0% larger. In the measured cell, the relaxed fractional coordinates put every atom within 0.25 Å of its measured place."], "notes_on_the_results": {"notes": ["Relaxed Na₂In₂GeS₆: space group Cc, 22 atoms in the primitive cell, 27.31 Å³ per atom, 2.99 g/cm³", "Neighbours: Na1 has 5 S at 2.86 to 3.18 Å [distorted NaS₅ trigonal bipyramid]. Na2 has 4 S at 2.81 to 2.96 Å [NaS₄, with angles of 94 to 119°]. In1 and In2 have 4 S at 2.49 to 2.54 Å [InS₄ tetrahedron, angles 94 to 117°]. Ge has 4 S (1 at 2.22, 2 at 2.23 and 1 at 2.26 Å) [GeS₄ tetrahedron, angles 105 to 114°]. S1 and S5 have 2 In at 2.49 to 2.50 Å (101 to 104° apart) and 2 Na at 2.81 to 2.88 Å. S2, S3 and S6 have 1 Ge at 2.22 to 2.23 Å, 1 In at 2.51 to 2.54 Å (Ge–S–In 102 to 105°) and 1 Na at 2.87 to 2.96 Å. S4 has 1 Ge at 2.26 Å, 1 In at 2.53 Å and 2 Na at 2.83 and 3.18 Å. The shortest In–Ge distance is 3.69 Å, Na–Ge 3.71 Å and In–In 3.84 Å.", "DFT ends in this structure both from the starting structure and from a learned potential's guess. Those two relaxations were in r²SCAN, from whose result B3LYP went on.", "Formation energy: −0.913 eV per atom, from bcc Na (space group Im-3m), tetragonal In (space group I4/mmm), Ge (space group Fd-3m) and orthorhombic S₈ (space group Fddd).", "Magnetism: no moments.", "r²SCAN had relaxed the crystal to 25.74 Å³ per atom.", "Band gap (B3LYP): 3.48 eV, direct, at Γ. On this structure r²SCAN's gap is 2.64 eV, and direct."]}, "run_times": {"this_calculation": ["The learned potential PET-MAD, first guess at the structure, which DFT may not use (22 atoms): 15 s on 4 vCPUs (AMD EPYC).", "r²SCAN single point, 4 runs (22 atoms): from 10 s (75 k-points) to 13 s (24 k-points, spin-polarised) on 16 vCPUs, summing to 47 s.", "r²SCAN single point (22 atoms, 15 k-points): 19 s on 4 vCPUs (AMD EPYC).", "r²SCAN relaxation, 2 runs (22 atoms): 12 s (24 k-points, 5 steps) and 13 s (15 k-points, 8 steps) on 16 vCPUs.", "B3LYP relaxation (22 atoms, 15 k-points, 7 steps): 77 s on 16 vCPUs (AMD EPYC).", "r²SCAN single point with band energies (22 atoms, 18 k-points, bands at 50 k-points): 26 s on 16 vCPUs (Intel Xeon).", "r²SCAN single point with band energies (22 atoms, 18 k-points, bands at 5 k-points): 21 s on 4 vCPUs (AMD EPYC).", "B3LYP single point with band energies (22 atoms, 18 k-points, bands at 1 k-point): 36 s on 32 vCPUs (AMD EPYC).", "Together these used 70 vCPU-minutes."]}}